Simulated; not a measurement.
{"formula": "RbKCl2", "space_group": "R-3m", "property": "effective masses", "method": {"name": "r²SCAN+rVV10 without spin–orbit coupling or phonons, as the bare bands' conductivity masses, averaged over each edge's carriers at 300 K", "program": "The DFT code and BoltzTraP2 26.3.1", "known_error": "We have no test on bands as narrow as its holes', whose masses depend strongly on the functional, and whose real carriers often hop as small polarons, while in our tests the electrons' masses of 12 semiconductors were 8% off HSE06's."}, "notes": ["A carrier's mass is the harmonic mean over directions.", "The distance to the next band is the least at one k-point, among the states within 0.1 eV of the edge.", "The remaining notes are on the crystal's structure and ground state.", "The gap of a halide in r²SCAN+rVV10 is typically 25 to 35% too narrow, by our tests."], "caution": "The crystal's structure or ground state is in some doubt; see the notes after the results.", "structure": {"cell": {"a": 4.511, "c": 22.194}, "sites": [["Rb", "3a", 0, 0, 0], ["K", "3b", 0, 0, 0.5], ["Cl", "6c", 0, 0, 0.2454]], "relaxed_in": "r²SCAN+rVV10", "starting_structure": "a calculated one from the Materials Project"}, "values": {"electron_mass_mₑ": 0.44, "electron_masses_by_direction_mₑ": {"in the ab plane": 0.44, "along c": 0.45}, "electron_density_of_states_mass_mₑ": 0.44, "effective_density_of_conduction_states_at_300_K_per_cm3": 7.3e+18, "conduction_bottom_at": "Γ", "distance_to_the_next_conduction_band_eV": 2.28, "hole_mass_mₑ": 3.6, "hole_masses_by_direction_mₑ": {"in the ab plane": 3.6, "along c": 3.8}, "hole_density_of_states_mass_mₑ": 7.1, "effective_density_of_valence_states_at_300_K_per_cm3": 4.8e+20, "valence_top_at": "Γ", "distance_to_the_next_valence_band_eV": 0.0}, "ground_state": {"method": "r²SCAN+rVV10", "program": "dft", "energy_above_hull_meV_per_atom": 5, "magnetic_order": "none"}, "notes_on_the_results": {"notes": ["The remaining notes are on the crystal's structure and ground state.", "Learned potentials relaxed some other structures of this formula and put them higher, and DFT didn't calculate them, so one may still be lower."]}, "run_times": {"this_property": ["r²SCAN+rVV10 single point with band energies, 3 runs (4 atoms, 64 k-points): from 7 s (bands at 58 k-points) to 12 s (bands at 213 k-points) on 4 vCPUs (AMD EPYC), summing to 30 s.", "r²SCAN+rVV10 single point with band energies, 2 runs (4 atoms, 64 k-points, bands at 320 k-points): 6 to 7 s each on 16 vCPUs (AMD EPYC).", "BoltzTraP2, band interpolation and Boltzmann transport (4 atoms, 6 bands, 453 irreducible k-points): 7 s on 4 vCPUs (Intel Xeon).", "Together these used 5.9 vCPU-minutes."]}}